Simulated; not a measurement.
{"material": "Ge/Hg₀.₃₇₅Zn₀.₆₂₅S₀.₉₃₇₅Te₀.₀₆₂₅ on AlAs(110)", "family": "junctions between semiconductors of different families", "design": {"substrate": "AlAs", "face": "110", "first": "Ge", "second": "Hg0.375Zn0.625S0.9375Te0.0625"}, "junction": "Ge/Hg₀.₃₇₅Zn₀.₆₂₅S₀.₉₃₇₅Te₀.₀₆₂₅ on AlAs(110)", "substrate": "AlAs", "face": "110", "method": "VASP. Each layer is strained to the substrate's lattice and relaxed in r²SCAN+rVV10. Its band edges are HSE06's, plus the shift that spin–orbit coupling gives the valence edge in r²SCAN. A superlattice of the two, relaxed in r²SCAN, lines them up. An alloy's conduction edge is the centre of its lowest unfolded valley. Its valence edge comes from the centre of its cell's three top levels, split again by the standard three-band formula, with its parents' calculated splitting under this strain and the cell's own strength of spin–orbit coupling.", "check_against_measurements": {"summary": "Against 14 measured junctions between families, the barrier for holes missed by 0.38 eV on average and by up to 0.75. Ten have germanium or its tin alloy as one side, six of them from one laboratory, and all ten steps came out too large in size. Only two join a III–V to a II–VI, and both came out about 0.2 eV too small. The other two, with silicon and copper chloride, came out 0.6 eV too small, and silicon-rich layers were left out of these rules after that was seen. Ten were measured on (001), where the offset depends on the interface's make-up, and all were calculated on (110). Barriers for electrons missed by 0.34 on average, their changes were no better than predicting none, and the gaps weren't scored.", "properties": {"barrier for holes": {"bar": "missed, with values 0.38 eV off on average against a bar of 0.34, though its error in a change is 0.17 where predicting no change has 0.49", "least_change_taken_as_resolved": "0.65 eV"}}, "failed": {"barrier for electrons": "an error in a change of 0.34 eV, against a bar of 0.17 and 0.33 for predicting no change"}}, "limits": "The atoms are at rest and the interfaces abrupt. Each layer is taken as coherent and uniform, whether or not it could be grown so. This method's gaps are mostly too small, by up to about 0.3 eV in cubic III–V compounds, 0.5 in cubic II–VI ones and 0.9 in ZnO, so it can close a narrow gap that is really open. Real interfaces between families mix and dope each other, which is left out. Against the centre of the top levels in cells of 256 atoms, in r²SCAN without spin–orbit coupling, an alloy's valence edge was mostly within 0.04 eV, but up to 0.12 too low in alloys of very unlike anions, whose highest, partly localised level lay up to 0.18 above it. The small cell also mixes the valleys, so the conduction edge can lie 0.3 eV above the cell's lowest level, and is then uncertain by about 0.1.", "definition": "A barrier is the step in energy that a carrier meets in passing from the first layer into the second, as the mean of the superlattice's two interfaces. For electrons it is the second layer's conduction edge less the first's, and for holes the first layer's valence edge less the second's.", "barriers_eV": {"HSE06": {"electrons": -0.408, "holes": 1.276}, "HSE06 with spin–orbit coupling": {"electrons": -0.408, "holes": 1.313}}, "alignment_as_calculated": "of type II, with electrons in the second layer and holes in the first, whose edges lie 0.26 eV apart (within the method's error of touching), though its smaller barrier is near enough to zero for the method's error to change the type", "first_layer": {"material": "Ge", "cell": "four atoms", "unstrained_a_by_Vegards_law_A": 5.65, "mean_strain_in_plane_percent": 0.27, "strain_along_growth_axis_percent": -0.09, "mean_tensile_stress_in_plane_GPa": 0.4, "mean_bond_lengths_A": {"Ge–Ge": 2.45}, "band_gap_eV": {"HSE06": 0.758, "HSE06 with spin–orbit coupling": 0.67}, "HSE06_valleys_above_conduction_edge_eV": {"L": [0.0, 0.0, 0.04, 0.04], "Γ": [0.07], "Δ": [0.27, 0.27, 0.29], "X": [0.47, 0.47, 0.46]}, "r2SCAN_splitting_of_top_two_valence_bands_eV": 0.019, "structure_before_relaxing": {"cell_A": [[4.006, 0.0, 0.0], [0.0, 5.665, 0.0], [0.0, 0.0, 3.989]], "symbols": ["Ge", "Ge", "Ge", "Ge"], "positions_A": [[0.0, 0.0, 0.997], [0.0, 1.416, 2.992], [2.003, 2.832, 2.992], [2.003, 4.249, 0.997]]}, "structure_after_relaxing": {"cell_A": [[4.006, 0.0, 0.0], [0.0, 5.665, 0.0], [0.0, 0.0, 3.992]], "symbols": ["Ge", "Ge", "Ge", "Ge"], "positions_A": [[0.0, -0.001, 0.998], [-0.0, 1.417, 2.994], [2.003, 2.831, 2.994], [2.003, 4.25, 0.998]]}}, "second_layer": {"material": "Hg0.375Zn0.625S0.9375Te0.0625", "cell": "one special quasirandom structure of 32 atoms", "unstrained_a_by_Vegards_law_A": 5.616, "mean_strain_in_plane_percent": 0.87, "strain_along_growth_axis_percent": -1.27, "mean_tensile_stress_in_plane_GPa": 1.0, "mean_bond_lengths_A": {"Hg–S": 2.555, "Hg–Te": 2.726, "Zn–S": 2.357, "Zn–Te": 2.576}, "band_gap_eV": {"HSE06": 1.626, "HSE06 with spin–orbit coupling": 1.575}, "HSE06_valleys_above_conduction_edge_eV": {"Γ": [0.0], "L": [1.39, 1.44, 1.58, 1.67], "X": [2.2, 2.2, 2.15], "Δ": [2.28, 2.28, 2.23]}, "splitting_of_top_two_valence_bands_from_its_parents_under_this_strain_eV": 0.051, "small_cells_own_highest_level_above_the_valence_edge_eV": 0.107, "structure_before_relaxing": {"cell_A": [[8.012, 0.0, 0.0], [0.0, 11.33, 0.0], [0.0, 0.0, 7.901]], "symbols": ["Hg", "S", "Zn", "S", "Hg", "S", "Zn", "S", "Hg", "Te", "Zn", "S", "Zn", "S", "Zn", "S", "Hg", "S", "Zn", "S", "Zn", "S", "Zn", "S", "Zn", "S", "Hg", "S", "Zn", "S", "Hg", "S"], "positions_A": [[0.0, 0.0, 0.988], [0.0, 1.416, 2.963], [2.003, 2.832, 2.963], [2.003, 4.249, 0.988], [0.0, 0.0, 4.938], [0.0, 1.416, 6.913], [2.003, 2.832, 6.913], [2.003, 4.249, 4.938], [0.0, 5.665, 0.988], [0.0, 7.081, 2.963], [2.003, 8.498, 2.963], [2.003, 9.914, 0.988], [0.0, 5.665, 4.938], [0.0, 7.081, 6.913], [2.003, 8.498, 6.913], [2.003, 9.914, 4.938], [4.006, 0.0, 0.988], [4.006, 1.416, 2.963], [6.009, 2.832, 2.963], [6.009, 4.249, 0.988], [4.006, 0.0, 4.938], [4.006, 1.416, 6.913], [6.009, 2.832, 6.913], [6.009, 4.249, 4.938], [4.006, 5.665, 0.988], [4.006, 7.081, 2.963], [6.009, 8.498, 2.963], [6.009, 9.914, 0.988], [4.006, 5.665, 4.938], [4.006, 7.081, 6.913], [6.009, 8.498, 6.913], [6.009, 9.914, 4.938]]}, "structure_after_relaxing": {"cell_A": [[8.012, 0.0, 0.0], [0.0, 11.33, 0.0], [0.0, 0.0, 7.841]], "symbols": ["Hg", "S", "Zn", "S", "Hg", "S", "Zn", "S", "Hg", "Te", "Zn", "S", "Zn", "S", "Zn", "S", "Hg", "S", "Zn", "S", "Zn", "S", "Zn", "S", "Zn", "S", "Hg", "S", "Zn", "S", "Hg", "S"], "positions_A": [[0.095, 0.048, 0.988], [0.006, 1.699, 2.951], [2.026, 2.891, 2.989], [2.157, 4.076, 0.969], [0.099, -0.006, 4.892], [-0.005, 1.691, 6.847], [2.018, 2.869, 6.819], [2.017, 4.233, 4.92], [-0.011, 5.424, 0.923], [0.072, 7.106, 3.062], [2.204, 8.556, 2.948], [2.079, 9.747, 0.937], [0.021, 5.464, 5.038], [0.161, 7.035, 6.754], [2.079, 8.409, 6.827], [2.205, 9.868, 4.92], [3.963, 0.196, 0.969], [3.985, 1.573, 3.095], [5.974, 2.892, 2.997], [5.82, 4.115, 0.968], [3.978, 0.103, 4.923], [3.968, 1.583, 6.705], [5.947, 2.859, 6.818], [5.979, 4.282, 4.93], [3.958, 5.562, 0.961], [3.853, 6.876, 2.928], [5.762, 8.541, 2.955], [5.985, 9.997, 0.907], [3.969, 5.579, 4.904], [3.895, 6.899, 6.855], [6.008, 8.334, 6.813], [5.87, 10.119, 4.946]]}}, "superlattice_before_relaxing": {"cell_A": [[8.012, 0.0, 0.0], [0.0, 11.33, 0.0], [0.0, 0.0, 31.649]], "symbols": ["Ge", "Ge", "Ge", "Ge", "Ge", "Ge", "Ge", "Ge", "Ge", "Ge", "Ge", "Ge", "Ge", "Ge", "Ge", "Ge", "Ge", "Ge", "Ge", "Ge", "Ge", "Ge", "Ge", "Ge", "Ge", "Ge", "Ge", "Ge", "Ge", "Ge", "Ge", "Ge", "Ge", "Ge", "Ge", "Ge", "Ge", "Ge", "Ge", "Ge", "Ge", "Ge", "Ge", "Ge", "Ge", "Ge", "Ge", "Ge", "Ge", "Ge", "Ge", "Ge", "Ge", "Ge", "Ge", "Ge", "Ge", "Ge", "Ge", "Ge", "Ge", "Ge", "Ge", "Ge", "Hg", "S", "Zn", "S", "Hg", "S", "Zn", "S", "Hg", "Te", "Zn", "S", "Zn", "S", "Zn", "S", "Hg", "S", "Zn", "S", "Zn", "S", "Zn", "S", "Zn", "S", "Hg", "S", "Zn", "S", "Hg", "S", "Hg", "S", "Zn", "S", "Hg", "S", "Zn", "S", "Hg", "Te", "Zn", "S", "Zn", "S", "Zn", "S", "Hg", "S", "Zn", "S", "Zn", "S", "Zn", "S", "Zn", "S", "Hg", "S", "Zn", "S", "Hg", "S"], "positions_A": [[0.0, 11.329, 0.998], [0.0, 1.417, 2.994], [2.003, 2.831, 2.994], [2.003, 4.25, 0.998], [0.0, 11.329, 4.99], [0.0, 1.417, 6.985], [2.003, 2.831, 6.985], [2.003, 4.25, 4.99], [0.0, 11.329, 8.981], [0.0, 1.417, 10.977], [2.003, 2.831, 10.977], [2.003, 4.25, 8.981], [0.0, 11.329, 12.973], [0.0, 1.417, 14.969], [2.003, 2.831, 14.969], [2.003, 4.25, 12.973], [0.0, 5.664, 0.998], [0.0, 7.082, 2.994], [2.003, 8.496, 2.994], [2.003, 9.915, 0.998], [0.0, 5.664, 4.99], [0.0, 7.082, 6.985], [2.003, 8.496, 6.985], [2.003, 9.915, 4.99], [0.0, 5.664, 8.981], [0.0, 7.082, 10.977], [2.003, 8.496, 10.977], [2.003, 9.915, 8.981], [0.0, 5.664, 12.973], [0.0, 7.082, 14.969], [2.003, 8.496, 14.969], [2.003, 9.915, 12.973], [4.006, 11.329, 0.998], [4.006, 1.417, 2.994], [6.009, 2.831, 2.994], [6.009, 4.25, 0.998], [4.006, 11.329, 4.99], [4.006, 1.417, 6.985], [6.009, 2.831, 6.985], [6.009, 4.25, 4.99], [4.006, 11.329, 8.981], [4.006, 1.417, 10.977], [6.009, 2.831, 10.977], [6.009, 4.25, 8.981], [4.006, 11.329, 12.973], [4.006, 1.417, 14.969], [6.009, 2.831, 14.969], [6.009, 4.25, 12.973], [4.006, 5.664, 0.998], [4.006, 7.082, 2.994], [6.009, 8.496, 2.994], [6.009, 9.915, 0.998], [4.006, 5.664, 4.99], [4.006, 7.082, 6.985], [6.009, 8.496, 6.985], [6.009, 9.915, 4.99], [4.006, 5.664, 8.981], [4.006, 7.082, 10.977], [6.009, 8.496, 10.977], [6.009, 9.915, 8.981], [4.006, 5.664, 12.973], [4.006, 7.082, 14.969], [6.009, 8.496, 14.969], [6.009, 9.915, 12.973], [0.095, 0.048, 16.955], [0.006, 1.699, 18.918], [2.026, 2.891, 18.956], [2.157, 4.076, 16.935], [0.099, 11.324, 20.859], [8.007, 1.691, 22.814], [2.018, 2.869, 22.786], [2.017, 4.233, 20.887], [8.0, 5.424, 16.89], [0.072, 7.106, 19.029], [2.204, 8.556, 18.915], [2.079, 9.747, 16.904], [0.021, 5.464, 21.005], [0.161, 7.035, 22.721], [2.079, 8.409, 22.794], [2.205, 9.868, 20.887], [3.963, 0.196, 16.936], [3.985, 1.573, 19.062], [5.974, 2.892, 18.964], [5.82, 4.115, 16.935], [3.978, 0.103, 20.89], [3.968, 1.583, 22.672], [5.947, 2.859, 22.785], [5.979, 4.282, 20.896], [3.958, 5.562, 16.928], [3.853, 6.876, 18.895], [5.762, 8.541, 18.922], [5.985, 9.997, 16.873], [3.969, 5.579, 20.871], [3.895, 6.899, 22.821], [6.008, 8.334, 22.779], [5.87, 10.119, 20.912], [0.095, 0.048, 24.796], [0.006, 1.699, 26.759], [2.026, 2.891, 26.797], [2.157, 4.076, 24.776], [0.099, 11.324, 28.7], [8.007, 1.691, 30.655], [2.018, 2.869, 30.627], [2.017, 4.233, 28.728], [8.0, 5.424, 24.731], [0.072, 7.106, 26.87], [2.204, 8.556, 26.756], [2.079, 9.747, 24.745], [0.021, 5.464, 28.846], [0.161, 7.035, 30.562], [2.079, 8.409, 30.635], [2.205, 9.868, 28.728], [3.963, 0.196, 24.777], [3.985, 1.573, 26.903], [5.974, 2.892, 26.805], [5.82, 4.115, 24.776], [3.978, 0.103, 28.731], [3.968, 1.583, 30.513], [5.947, 2.859, 30.626], [5.979, 4.282, 28.737], [3.958, 5.562, 24.769], [3.853, 6.876, 26.736], [5.762, 8.541, 26.763], [5.985, 9.997, 24.715], [3.969, 5.579, 28.712], [3.895, 6.899, 30.662], [6.008, 8.334, 30.62], [5.87, 10.119, 28.753]]}, "superlattice_after_relaxing": {"cell_A": [[8.012, 0.0, 0.0], [0.0, 11.33, 0.0], [0.0, 0.0, 31.649]], "symbols": ["Ge", "Ge", "Ge", "Ge", "Ge", "Ge", "Ge", "Ge", "Ge", "Ge", "Ge", "Ge", "Ge", "Ge", "Ge", "Ge", "Ge", "Ge", "Ge", "Ge", "Ge", "Ge", "Ge", "Ge", "Ge", "Ge", "Ge", "Ge", "Ge", "Ge", "Ge", "Ge", "Ge", "Ge", "Ge", "Ge", "Ge", "Ge", "Ge", "Ge", "Ge", "Ge", "Ge", "Ge", "Ge", "Ge", "Ge", "Ge", "Ge", "Ge", "Ge", "Ge", "Ge", "Ge", "Ge", "Ge", "Ge", "Ge", "Ge", "Ge", "Ge", "Ge", "Ge", "Ge", "Hg", "S", "Zn", "S", "Hg", "S", "Zn", "S", "Hg", "Te", "Zn", "S", "Zn", "S", "Zn", "S", "Hg", "S", "Zn", "S", "Zn", "S", "Zn", "S", "Zn", "S", "Hg", "S", "Zn", "S", "Hg", "S", "Hg", "S", "Zn", "S", "Hg", "S", "Zn", "S", "Hg", "Te", "Zn", "S", "Zn", "S", "Zn", "S", "Hg", "S", "Zn", "S", "Zn", "S", "Zn", "S", "Zn", "S", "Hg", "S", "Zn", "S", "Hg", "S"], "positions_A": [[0.06, 11.471, 1.034], [0.011, 1.642, 2.977], [2.005, 3.054, 3.024], [2.006, 4.287, 0.938], [-0.009, 11.525, 4.954], [-0.008, 1.636, 6.934], [1.996, 3.047, 6.98], [1.998, 4.474, 4.997], [-0.007, 11.545, 8.921], [-0.006, 1.617, 10.919], [1.99, 3.044, 10.987], [1.993, 4.458, 8.981], [-0.009, 11.537, 12.91], [0.003, 1.654, 14.861], [2.02, 3.013, 14.884], [2.003, 4.531, 12.953], [0.023, 5.714, 1.045], [0.003, 7.297, 2.927], [1.994, 8.729, 2.953], [1.989, 9.948, 0.825], [-0.012, 5.873, 4.925], [-0.011, 7.29, 6.919], [1.996, 8.698, 6.974], [1.997, 10.114, 4.973], [-0.007, 5.87, 8.9], [-0.01, 7.314, 10.859], [1.991, 8.721, 10.99], [1.994, 10.13, 8.973], [-0.007, 5.916, 12.833], [-0.01, 7.3, 14.808], [2.066, 8.576, 14.993], [2.004, 10.123, 13.033], [3.941, 11.438, 1.022], [3.991, 1.633, 2.956], [6.003, 3.044, 2.963], [6.009, 4.329, 0.889], [4.002, 11.522, 4.939], [3.995, 1.633, 6.919], [5.997, 3.046, 6.972], [5.999, 4.452, 4.966], [3.993, 11.547, 8.906], [3.993, 1.637, 10.888], [6.004, 3.039, 10.988], [6.0, 4.459, 8.979], [3.997, 11.531, 12.847], [3.991, 1.615, 14.798], [5.978, 2.999, 14.926], [6.0, 4.513, 12.972], [3.987, 5.716, 1.002], [3.991, 7.302, 2.906], [6.004, 8.704, 3.034], [6.017, 10.154, 1.088], [4.003, 5.88, 4.924], [4.0, 7.285, 6.942], [5.999, 8.699, 7.004], [6.001, 10.11, 5.021], [3.995, 5.874, 8.949], [3.999, 7.314, 10.935], [6.003, 8.722, 10.964], [5.997, 10.142, 8.975], [4.005, 5.93, 12.945], [4.014, 7.089, 15.096], [5.941, 8.598, 14.914], [5.991, 10.125, 12.979], [0.098, 0.054, 16.756], [0.003, 1.478, 18.969], [2.024, 2.647, 18.987], [2.115, 4.003, 16.977], [0.101, 11.103, 20.878], [8.021, 1.453, 22.859], [2.032, 2.625, 22.814], [2.03, 3.995, 20.926], [7.99, 5.602, 16.614], [0.107, 6.815, 19.103], [2.203, 8.298, 19.019], [2.056, 9.631, 17.075], [0.029, 5.212, 21.093], [0.166, 6.802, 22.794], [2.084, 8.18, 22.818], [2.21, 9.656, 20.946], [3.943, 0.175, 16.807], [3.992, 1.352, 19.118], [5.979, 2.645, 19.029], [5.867, 4.014, 17.02], [3.986, -0.114, 20.938], [3.99, 1.343, 22.742], [5.972, 2.624, 22.82], [5.984, 4.052, 20.948], [3.979, 5.505, 16.96], [3.87, 6.659, 19.015], [5.833, 8.257, 18.896], [5.989, 9.787, 16.865], [3.974, 5.34, 20.958], [3.91, 6.687, 22.876], [6.026, 8.13, 22.732], [5.875, 9.889, 20.871], [0.099, -0.175, 24.839], [0.01, 1.486, 26.801], [2.027, 2.677, 26.794], [2.158, 3.863, 24.793], [0.067, 11.055, 28.677], [8.013, 1.416, 30.737], [2.02, 2.752, 30.733], [2.023, 3.981, 28.743], [8.015, 5.241, 24.84], [0.085, 6.894, 27.004], [2.221, 8.329, 26.739], [2.082, 9.525, 24.761], [0.023, 5.206, 28.95], [0.117, 6.84, 30.661], [2.041, 8.336, 30.627], [2.212, 9.687, 28.663], [3.985, -0.047, 24.853], [3.986, 1.376, 26.959], [5.978, 2.673, 26.793], [5.842, 3.906, 24.794], [3.986, -0.09, 28.776], [3.992, 1.35, 30.679], [5.982, 2.762, 30.705], [5.981, 4.038, 28.723], [3.969, 5.334, 24.8], [3.857, 6.641, 26.763], [5.764, 8.298, 26.753], [6.003, 9.756, 24.717], [3.972, 5.34, 28.733], [3.912, 6.832, 30.583], [6.008, 8.459, 30.919], [5.847, 9.907, 28.714]]}, "run_times": ["r²SCAN+rVV10 relaxation of a strained layer in VASP, 2 runs (4 to 32 atoms): 137 to 3,898 s each on 16 vCPUs (AMD EPYC).", "r²SCAN and HSE06 levels of a strained layer in VASP, 2 runs (4 to 32 atoms): 386 to 2,021 s each on 16 vCPUs (AMD EPYC).", "r²SCAN levels of a strained layer, without and with spin–orbit coupling, in VASP, 2 runs (4 to 32 atoms): 52 to 672 s each on 16 vCPUs (Intel Xeon).", "r²SCAN relaxation of the superlattice in VASP (128 atoms): 3,059 s on 60 vCPUs (AMD EPYC)."]}